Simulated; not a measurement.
{"series": "Core levels after adsorption of the compounds MH3 on hydroxylated monoclinic ZrO₂(-111), with 4.5 bridging OH per nm²", "what_changes": "the central atom M", "about": "These values are gathered from the members' own records, and the series may have further members that aren't given here. A pair of members is compared in the methods that have both. The methods disagree on it if two put it in opposite orders, each by more than any stated margin, and it's otherwise too close to tell if one is within that margin. Signs are counted likewise. A percentage is null where the mean size is within the margin. Agreement between methods doesn't show that they're right.", "quantities": [{"quantity": "shift of the named atom's line from the free molecule's, in eV", "methods_and_checks": ["Plane-wave PAW DFT in VASP 6.6.1, as the difference of total energies with and without a core hole, corrected on a surface for the hole's periodic images. Each functional takes the same structure, which r²SCAN+rVV10 in our DFT code relaxed, mostly from a learned potential's proposal. Each element's binding energies are tied to one measured line, so the functionals' agreement on their size shows little, and it's their changes between members that test them. The runs have a frozen core, and on our test molecules r²SCAN's 2p shifts of Al, Si, P and S were on average 6 to 7% larger than all-electron PySCF's, by up to 0.6 eV, and some metals' were off by as large a share or more. A small shift whose initial- and final-state parts nearly cancel can be off by a larger one. A member with unlike atoms of an element gives the sort that its note names. Unless the quantity names an element, that atom can be of another element from one member to the next, as the one that binds comes first. Outside metals each face has its own zero, its vacuum level, so a change of binding energy between faces includes that of their potentials, and spectra wouldn't show it as it stands. Members can differ in their site and coverage, and their own records have the known errors."], "members": [{"member": "PH3", "note": "2p3/2 of P in PH3, bonded to 3 H, and to Zr of the surface; counted from free PH3's P bonded to 3 H; its sort is unchecked against measurements", "r²SCAN": -0.86, "HSE06": -0.8, "PBEsol": -0.94}, {"member": "AsH3", "note": "3d5/2 of As in AsH3, bonded to 3 H, and to Zr of the surface; counted from free AsH3's As bonded to 3 H; its sort is unchecked against measurements", "r²SCAN": -0.95, "HSE06": -0.9, "PBEsol": -1.02}], "agreement": {"margin": 0.1, "all methods": {"on_each_member's_sign": {"agree": 2, "disagree": 0}, "on_each_pair's_order": {"agree": 0, "disagree": 0, "too_close_to_tell": 1}}, "HSE06 against r²SCAN": {"on_each_member's_sign": {"agree": 2, "disagree": 0}, "on_each_pair's_order": {"agree": 0, "disagree": 0, "too_close_to_tell": 1}, "mean_difference": 0.055, "mean_absolute_difference_as_percent_of_the_mean_size": 6.1, "mean_absolute_difference_in_changes_between_members_as_percent_of_their_mean_size": null}, "PBEsol against r²SCAN": {"on_each_member's_sign": {"agree": 2, "disagree": 0}, "on_each_pair's_order": {"agree": 0, "disagree": 0, "too_close_to_tell": 1}, "mean_difference": -0.075, "mean_absolute_difference_as_percent_of_the_mean_size": 8.3, "mean_absolute_difference_in_changes_between_members_as_percent_of_their_mean_size": null}}}, {"quantity": "shift from the substrate's own line, of a surface atom that the species has changed, in eV", "methods_and_checks": ["Plane-wave PAW DFT in VASP 6.6.1, as the difference of total energies with and without a core hole, corrected on a surface for the hole's periodic images. Each functional takes the same structure, which r²SCAN+rVV10 in our DFT code relaxed, mostly from a learned potential's proposal. Each element's binding energies are tied to one measured line, so the functionals' agreement on their size shows little, and it's their changes between members that test them. The runs have a frozen core, and on our test molecules r²SCAN's 2p shifts of Al, Si, P and S were on average 6 to 7% larger than all-electron PySCF's, by up to 0.6 eV, and some metals' were off by as large a share or more. A small shift whose initial- and final-state parts nearly cancel can be off by a larger one. A member with unlike atoms of an element gives the sort that its note names. Unless the quantity names an element, that atom can be of another element from one member to the next, as the one that binds comes first. Outside metals each face has its own zero, its vacuum level, so a change of binding energy between faces includes that of their potentials, and spectra wouldn't show it as it stands. Members can differ in their site and coverage, and their own records have the known errors."], "members": [{"member": "PH3", "note": "3d5/2 of surface Zr bonded to 6 O, and to P of the species; its sort is unchecked against measurements", "r²SCAN": -0.27, "HSE06": -0.29, "PBEsol": -0.25}, {"member": "AsH3", "note": "3d5/2 of surface Zr bonded to 6 O, and to As of the species; its sort is unchecked against measurements", "r²SCAN": -0.26, "HSE06": -0.28, "PBEsol": -0.24}], "agreement": {"margin": 0.1, "all methods": {"on_each_member's_sign": {"agree": 2, "disagree": 0}, "on_each_pair's_order": {"agree": 0, "disagree": 0, "too_close_to_tell": 1}}, "HSE06 against r²SCAN": {"on_each_member's_sign": {"agree": 2, "disagree": 0}, "on_each_pair's_order": {"agree": 0, "disagree": 0, "too_close_to_tell": 1}, "mean_difference": -0.02, "mean_absolute_difference_as_percent_of_the_mean_size": 7.5, "mean_absolute_difference_in_changes_between_members_as_percent_of_their_mean_size": null}, "PBEsol against r²SCAN": {"on_each_member's_sign": {"agree": 2, "disagree": 0}, "on_each_pair's_order": {"agree": 0, "disagree": 0, "too_close_to_tell": 1}, "mean_difference": 0.02, "mean_absolute_difference_as_percent_of_the_mean_size": 7.5, "mean_absolute_difference_in_changes_between_members_as_percent_of_their_mean_size": null}}}]}